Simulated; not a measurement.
{"formula": "CeSF", "space_group": "P4/nmm", "property": "lattice thermal conductivity", "of": {"temperature_K": 600}, "method": {"name": "the phonons' Boltzmann equation with three-phonon, four-phonon and isotope scattering but none by spins, and wave-like tunnelling between branches, on forces from r²SCAN", "program": "The DFT code, phono3py 4.13 and FourPhonon 1.3, with our own scripts for the force constants", "known_error": "In our test of r²SCAN near 300 K on 7 crystals with such strongly damped phonons, it was typically a factor of 1.4 from the measured value, and mostly too low. None of those was a metal or a magnet, or held hydrogen."}, "notes": ["The conductivity is a mean over directions, for the perfect lattice as it is at 0 K, whether or not that survives to this temperature.", "The force constants were fitted to the forces in 108 randomly displaced supercells, without the long-range forces of Born charges, for which the crystal's gap in r²SCAN is too narrow.", "The forces are those of the ferromagnetic state that was calculated, at 0 K. Heat that the spins carry is left out, and so is their scattering of phonons. That scattering would lower the lattice's part, above all where the spins are disordered. In our test at 300 K, MnF₂, MnO and MnTe, and NiO and Fe₂O₃ with a U, came out at 0.7 to 1.4 times their measured conductivities, but Cr₂O₃ at 3.4 times.", "The strongest bonds set the cubic forces' share, which says little of a loosely held atom.", "The carriers' medians are weighted by the heat that each mode carries, and that of the free path needn't be the product of the other two. These medians follow whichever modes still carry the heat, so more scattering can raise them.", "Branches are counted from the lowest at each wavevector.", "The phonons' mesh has 2,025 wavevectors, and a listed mode's share of the heat is that of all its equivalent wavevectors together. The modes nearest Γ also stand for the longer waves that the mesh misses, so their shares, and those of the lowest frequencies, depend on the mesh.", "Tunnelling between branches is in the conductivity, and is left out of the shares of the heat and of the medians.", "The heat capacity and the diffusivity too are the vibrations' alone.", "Wavevectors q are in the reciprocal axes of the conventional cell.", "The remaining notes are on the crystal's structure and ground state.", "r²SCAN leaves the 4f electron of trivalent Ce at the Fermi level, which can make an insulator a metal. A partly filled 4f shell has several states in r²SCAN, and a calculation can end in one that is up to 0.1 eV per atom above the lowest.", "Beside the open 4f shell of trivalent Ce, Eu or Yb, the gap in r²SCAN usually opens at the 4f levels, and was 4 to 8 times too narrow in our tests on five oxides.", "r²SCAN can choose the wrong magnetic order, or give one to a crystal that really has none."], "caution": "Some of these results are doubtful; see the notes after them.", "values": {"conductivity_W_per_m_K": 2.3, "conductivity_by_axis_W_per_m_K": {"a": 2.4, "b": 2.4, "c": 2.2}, "isotopically_pure_conductivity_W_per_m_K": 2.3, "conductivity_in_100_nm_grains_W_per_m_K": 2.0, "conductivity_by_axis_within_one_100_nm_grain_W_per_m_K": {"a": 2.0, "b": 2.0, "c": 1.8}, "frequency_below_which_heat_is_carried_in_100_nm_grains_cm-1": {"50%": 76, "90%": 216}, "percent_of_heat_by_the_lowest_three_branches_in_100_nm_grains": 64, "lattice_thermal_diffusivity_mm2_per_s": 1.1, "isochoric_heat_capacity_MJ_per_m3_K": 2.19, "heat_carriers": {"median_free_path_nm": 8.9, "median_speed_km_per_s": 2.6, "median_lifetime_ps": 3.2, "percent_of_heat_capacity_that_carries_half_the_heat": 1.8}, "frequency_below_which_heat_is_carried_cm-1": {"50%": 66, "90%": 197}, "percent_of_heat_by_frequency_cm-1": {"0 to 25": 11, "25 to 50": 23, "50 to 75": 23, "75 to 100": 15, "100 to 125": 9, "125 to 150": 5, "150 to 175": 3, "175 to 200": 2, "200 to 225": 2, "225 to 250": 3, "over 250": 4}, "percent_of_heat_by_branch": {"1": 21, "2": 20, "3": 28, "4": 8, "5": 7, "6": 2, "7 to 18": 12}, "modes_that_carry_the_most_heat": [{"branch": 3, "at": "q = (1/15, 0, 0)", "equivalent_wavevectors": 4, "frequency_cm-1": 29, "speed_km_per_s": 5.2, "lifetime_ps": 26, "percent_of_heat": 4.6}, {"branch": 3, "at": "q = (1/15, 0, 1/9)", "equivalent_wavevectors": 8, "frequency_cm-1": 41, "speed_km_per_s": 5.2, "lifetime_ps": 11, "percent_of_heat": 3.2}, {"branch": 3, "at": "q = (0, 0, 1/9)", "equivalent_wavevectors": 2, "frequency_cm-1": 27, "speed_km_per_s": 5.0, "lifetime_ps": 30, "percent_of_heat": 2.4}, {"branch": 3, "at": "q = (1/15, 1/15, 1/9)", "equivalent_wavevectors": 8, "frequency_cm-1": 51, "speed_km_per_s": 5.1, "lifetime_ps": 8.5, "percent_of_heat": 2.2}, {"branch": 1, "at": "q = (1/15, 0, 1/9)", "equivalent_wavevectors": 8, "frequency_cm-1": 18, "speed_km_per_s": 2.5, "lifetime_ps": 30, "percent_of_heat": 2.1}, {"branch": 3, "at": "q = (1/15, 1/15, 0)", "equivalent_wavevectors": 4, "frequency_cm-1": 42, "speed_km_per_s": 5.1, "lifetime_ps": 11, "percent_of_heat": 1.7}, {"branch": 3, "at": "q = (2/15, 1/15, 1/9)", "equivalent_wavevectors": 16, "frequency_cm-1": 70, "speed_km_per_s": 4.7, "lifetime_ps": 4.1, "percent_of_heat": 1.6}, {"branch": 1, "at": "q = (1/15, 0, 0)", "equivalent_wavevectors": 4, "frequency_cm-1": 16, "speed_km_per_s": 2.9, "lifetime_ps": 26, "percent_of_heat": 1.4}], "heat_capacity_weighted_anharmonic_linewidth_percent_of_frequency": 5.1, "cubic_forces_at_classical_thermal_displacements_percent_of_harmonic": 21, "four_phonon_percent_of_heat_carrying_phonons_scattering": 10, "tunnelling_percent_of_conductivity": 10}, "structure": {"origin_choice": 2, "cell": {"a": 3.993, "c": 6.96}, "sites": [["Ce", "2c", 0.25, 0.25, 0.2303], ["S", "2c", 0.25, 0.25, 0.6501], ["F", "2a", 0.75, 0.25, 0]], "relaxed_in": "r²SCAN", "starting_structure": "a measured one from the Crystallography Open Database"}, "ground_state": {"method": "r²SCAN", "program": "dft", "energy_above_hull_meV_per_atom": 0, "magnetic_order": "ferromagnetic", "kind_of_order_is_decided_in_this_method": false}, "notes_on_the_results": {"notes": ["The conductivity would be 11% higher without four-phonon scattering, and 1% lower in the relaxation-time approximation.", "Our own correction for the longest sound waves, which phono3py's mesh samples poorly, gives 8% of the conductivity.", "The grains' walls are taken to scatter every phonon. The conductivity in grains includes 0.24 W/(m K) of tunnelling, which was calculated again with the walls' scattering added to the modes' widths. The values by axis within one grain include tunnelling.", "Tunnelling isn't calculated again for the mean values without four-phonon scattering and with one isotope of each element, but is held at 0.24 W/(m K).", "By the fitted force constants, the lowest optical mode at Γ is 85 cm⁻¹, moving the atoms mostly perpendicular to c, with 96% of its kinetic energy on Ce; and the lowest mode of the waves that double the cell, at Z, is 59 cm⁻¹, moving the atoms mostly perpendicular to c, with 85% of its kinetic energy on Ce. A mode can be low because its atoms are heavy, so these shares needn't show which atom is held most loosely.", "At 600 K its phonons are strongly damped. Heat then also shifts their frequencies, which is left out, and can change the value by a third or more.", "The fitted force constants give no imaginary phonon.", "Its harmonic spectrum, by frozen waves, isn't settled, since shifts of the atoms by about 0.003 Å changed the energy or the moments by more than harmonic forces allow. So its stability isn't known, and the same may have spoilt the numbers here.", "The remaining notes are on the crystal's structure and ground state.", "The magnetic order is undecided, since the lowest states are too close to rank with confidence.", "The gap depends on the order: in r²SCAN and on the same k-points, another state, with opposed spins and no net moment, has a gap that is 0.11 eV wider.", "A distortion to a lower symmetry strains the crystal by up to 0.3%, which is averaged out in the structure that is given."]}, "run_times": {"this_property": ["Drawing of randomly displaced supercells: 1 s on 4 vCPUs (Intel Xeon).", "r²SCAN single point, 112 runs (spin-polarised): from 22 s (18 atoms, 45 k-points) to 2.5 min (30 atoms, 80 k-points) on 16 vCPUs (AMD EPYC), summing to 86 min.", "phono3py and FourPhonon, phonon Boltzmann transport with three-phonon scattering and randomly sampled four-phonon processes, after a fit of force constants to given forces (6 atoms, 2,025 three-phonon q-points): 3.4 min on 16 vCPUs (AMD EPYC).", "Together these used 24 vCPU-hours."]}}